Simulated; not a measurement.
{"formula": "LaYCo2Ga2", "space_group": "P-3m1", "property": "relaxed structure and formation energy", "method": {"name": "r²SCAN", "program": "dft", "known_error": "On magnetic metals in our tests, it missed measured formation enthalpies by 0.08 eV per atom and volumes by 2% on average. Its competing phases and elements may have used any of our builds. Put on one zero, their energies agreed within 0.13 meV per atom in nine of ten, but about one magnetic run in fifty ended in another state."}, "notes": ["A learned potential took the relaxation's first steps, and DFT finished it. No distortion of lower symmetry was looked for, except any that an order of spins or orbitals brings, so the crystal may be unstable against one.", "The hull is built from a list of measured and predicted phases of these elements, in the same method. Most of those were relaxed by a learned potential and then loosely by DFT, which in a few left the potential's cell as it was.", "In our tests the cohesive energies of 22 transition metals missed by 0.4 eV per atom on average, and a compound carries its elements' errors in proportion.", "The states at the Fermi level are averaged over about 0.1 eV.", "Our list of phases has no other structure of this formula, so none was compared.", "r²SCAN puts the magnetic metals Cr, Fe and Co too low in energy beside many of their compounds, so one that has been made can seem unstable, most of all where that element is among its competing phases. In our tests, the formation energies of CoSb, Co₂P, Zr₂Co, HfCo₂, FeGe, FeSi and Cr₃Si lay about 0.1 to 0.2 eV per atom above measured ones, but those of Pt's alloys with Cr or Fe (CrPt₃, FePt, FePt₃ and Fe₃Pt) lay about as far below."], "caution": "Some of these results are doubtful; see the notes after them.", "structure": {"cell": {"a": 4.297, "c": 7.625}, "sites": [["La", "1a", 0, 0, 0], ["Y", "1b", 0, 0, 0.5], ["Co", "2d", "1/3", "2/3", 0.2725], ["Ga", "2d", "1/3", "2/3", 0.7257]], "relaxed_in": "r²SCAN", "before_relaxation": {"source": "a calculated one from the Alexandria database", "space_group": "P-3m1", "cell": {"a": 4.229, "c": 7.685}, "sites": [["La", "1a", 0, 0, 0], ["Y", "1b", 0, 0, 0.5], ["Co", "2d", "1/3", "2/3", 0.2694], ["Ga", "2d", "1/3", "2/3", 0.7288]]}}, "values": {"formation_energy_eV_per_atom": -0.328, "energy_above_hull_meV_per_atom": 165, "cohesive_energy_eV_per_atom": 4.19, "band_gap_eV": 0.0, "states_at_fermi_level_per_eV_per_atom": 0.87, "unenhanced_sommerfeld_coefficient_mJ_per_K2_per_mol_of_atoms": 2.06, "density_g_per_cm3": 6.61, "volume_Å3_per_atom": 20.32, "magnetic_order": "antiferromagnetic", "kind_of_order_is_decided_in_this_method": true, "net_moment_μB_per_formula_unit": 0.0, "dimensions_of_bonding": 3, "is_polar": false, "nearest_neighbours_Å": {"Co–Ga": 2.48, "Y–Ga": 3.02, "La–Co": 3.24}, "neighbours": {"La": "6 Co at 3.24 Å, 6 Ga at 3.24 Å and 2 Y at 3.81 Å", "Y": "6 Ga at 3.02 Å, 6 Co at 3.03 Å and 2 La at 3.81 Å", "Co": "3 Ga at 2.48 Å, 3 Y at 3.03 Å and 3 La at 3.24 Å", "Ga": "3 Co at 2.48 Å, 3 Y at 3.02 Å and 3 La at 3.24 Å"}, "lowest_mixture_of_other_formulas": [{"formula": "YCo11", "space_group": "I4_1/amd", "share_of_atoms": 0.364, "formation_energy_eV_per_atom": -0.06, "structure_is_from": "our own calculations"}, {"formula": "YGa", "space_group": "Cmcm", "share_of_atoms": 0.273, "formation_energy_eV_per_atom": -0.764, "structure_is_from": "the Materials Project"}, {"formula": "LaGa", "space_group": "Cmcm", "share_of_atoms": 0.212, "formation_energy_eV_per_atom": -0.69, "structure_is_from": "the Materials Project"}, {"formula": "La2Ga3", "space_group": "Cmcm", "share_of_atoms": 0.151, "formation_energy_eV_per_atom": -0.768, "structure_is_from": "Alexandria"}], "energy_above_that_mixture_meV_per_atom": 165}, "notes_on_the_results": {"notes": ["The formation energy is relative to double hcp La, hcp Y (ferromagnetic in r²SCAN, unlike the real metal; the moments lower that metal by about 40 meV per Y atom), ferromagnetic fcc Co (lower in r²SCAN than its usual form) and α-Ga.", "Only some starts reach its moments, and DFT often gives such a metal moments that the real one lacks, so this one's may not be real.", "In its magnetic order, a distortion strains the crystal by up to 2.0% and shifts atoms by up to 0.04 Å, which is averaged out in the structure that is given."]}, "run_times": {"relaxation_and_ground_state": ["The learned potential PET-OMat, first guess at the structure, which DFT may not use (6 atoms): 10 s on 4 vCPUs (AMD EPYC).", "r²SCAN single point, 20 runs: from 7 s (6 atoms, 81 k-points, spin-polarised) to 56 s (6 atoms, 972 k-points, spin-polarised) on 4 vCPUs, summing to 7.8 min.", "r²SCAN single point, 10 runs: from 12 s (12 atoms, 288 k-points, light settings) to 63 s (24 atoms, 144 k-points, spin-polarised, light settings) on 16 vCPUs (AMD EPYC), summing to 3.9 min.", "r²SCAN relaxation, 5 runs (spin-polarised): from 11 s (6 atoms, 375 k-points, 8 steps) to 48 s (12 atoms, 200 k-points, 9 steps) on 16 vCPUs, summing to 2.1 min.", "r²SCAN single point (12 atoms, 225 k-points, spin-polarised, light settings): 26 s on 4 vCPUs (AMD EPYC).", "r²SCAN single point with band energies (12 atoms, 384 k-points, bands at 282 k-points, spin-polarised): 52 s on 16 vCPUs (AMD EPYC).", "Together these used 2.4 vCPU-hours."]}}